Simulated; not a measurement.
{"formula": "Ca5Pd2Si", "space_group": "I4/mcm", "property": "orbital make-up of the electronic states", "method": {"name": "r²SCAN, with Löwdin's projections of the states", "program": "our DFT code", "known_error": "In our tests on 61 crystals, our DFT code and VASP agreed within 0.05 eV on a centre and 1 point on a share nine times in ten, but another choice of orbitals often changes a share by 10 to 60% of itself, and typically moves a centre by 0.1 eV, or by 0.3 for an early metal's d and 0.7 for a metal's p."}, "notes": ["Our DFT code projects the states on free atoms' orbitals, made orthogonal by Löwdin's method, and our own script averages over energy, so counts and shares are approximate.", "A shell's centre is the mean energy of the middle 80% of its filled states, over all its element's atoms, and its marks are the means around their 10% and 90% points. Its count includes its share of the bonds, so a formally empty shell has one too.", "Energies are from the Fermi level, and states are counted down to −12 eV, or −17 for Si 3p. A shell may have gaps between its marks, so its centre is a mean and needn't be a level. Weight in a distant band can pull a mark far out, and the centre too.", "Densities of states are of both spins, and are converged to about 5%, except beside narrow peaks and in dips. Those at the Fermi level are averaged over about 0.1 eV, so beside a steep edge they take in its tail.", "The rest of the states lies in shells that aren't named, such as most elements' outer s, or in no orbital, as between the atoms. Most metals' empty p shells aren't projected on, so their neighbours' counts and shares take in part of that weight.", "The empty d shell of Ca is projected on for the shares, and not for the counts.", "The d shell of Ca is wide enough to take in part of the neighbours' states, so its weight at the Fermi level can be too high."], "caution": "The crystal's structure or ground state is in some doubt; see the notes after the results.", "values": {"filled_shells": {"Pd 4d": {"electrons_per_atom": 9.7, "centre_eV": -3.07, "lower_mark_eV": -3.7, "upper_mark_eV": -2.3}, "Si 3p": {"electrons_per_atom": 4.2, "centre_eV": -1.64, "lower_mark_eV": -2.9, "upper_mark_eV": -0.9}}, "states_at_the_fermi_level_per_eV_per_atom": 0.51, "mean_states_per_eV_per_atom_in_ranges_from_the_fermi_level": {"−1.5 to 0 eV": 0.46, "−0.3 to 0 eV": 0.44, "0 to 0.3 eV": 0.53, "0 to 1.5 eV": 0.71}, "shares_at_the_fermi_level_percent": {"Ca 3d": 46, "Si 3p": 12, "Pd 4d": 4, "the rest": 37}, "states_at_the_fermi_level_per_eV_per_atom_of_its_element": {"Ca 3d": 0.38, "Pd 4d": 0.083, "Si 3p": 0.5}}, "structure": {"cell": {"a": 7.708, "c": 14.193}, "sites": [["Ca", "4c", 0, 0, 0], ["Ca", "16l", 0.1727, 0.6727, 0.1425], ["Pd", "8h", 0.3766, 0.8766, 0], ["Si", "4a", 0, 0, 0.25]], "relaxed_in": "r²SCAN", "starting_structure": "a calculated one from the Alexandria database"}, "ground_state": {"method": "r²SCAN", "program": "our DFT code", "energy_above_hull_meV_per_atom": 31, "magnetic_order": "ferromagnetic", "kind_of_order_is_decided_in_this_method": false}, "notes_on_the_results": {"notes": ["Within 1.5 eV of the Fermi level the density of states, per eV and atom and averaged over about 0.1 eV, is highest (0.95) at −1.15 eV. It stays above half of that from −1.73 to −0.98 eV, which reaches beyond those 1.5 eV. Within 1.5 eV of the Fermi level it is lowest (0.097) at −0.75 eV.", "The remaining notes are on the crystal's structure and ground state.", "The magnetic order is undecided, since a rougher run with opposed spins, which are slight within the atomic spheres, ended near or below parallel spins and wasn't followed up. DFT often gives a metal weak moments that the real one lacks, so this one's may not be real."]}, "run_times": {"this_property": ["Our DFT code, r²SCAN single point with density of states, 2 runs (16 atoms, 6×6×6 k-mesh, 10×10×10 k-mesh for the density of states, spin-polarised): 92 to 98 s each on 16 vCPUs (AMD EPYC).", "Of these, the runs added for the analysis of the shells (methods run: r²SCAN) used 25 vCPU-minutes.", "Of these, the runs added for the analysis of the Fermi level (methods run: r²SCAN) used 26 vCPU-minutes.", "A calculation may also rest on runs that weren't added for it."]}}